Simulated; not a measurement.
{"conductor": "Ta (bcc)", "boundary": "Σ19 (331)[1-10] symmetric tilt boundary", "disorientation_deg": 26.5, "series": ["The resistance of grain boundaries in Ta (bcc): symmetric tilt about [1-10]", "The resistance of the Σ19 (331)[1-10] symmetric tilt boundary in cubic conductors"], "method": "Landauer transmission at zero bias between two semi-infinite perfect crystals, from plane-wave PAW DFT in our DFT code, in r²SCAN, PBEsol, LAK (the meta-GGA of Lebeda, Aschebrock and Kümmel) and PBEsol+SOC (with spin–orbit coupling), all on one structure. The junction's potential comes from a slab of 259 atoms, with about 15 Å or more of each crystal, k-points that span 38 Å or more, a Gaussian smearing of 0.1 eV and no search for lower electronic states. Each crystal's potential comes from a bulk run of its own. The plane waves fade out smoothly around 330 eV in r²SCAN, 300 eV in PBEsol, 570 eV in LAK and 300 eV in PBEsol+SOC. The conductance per area, G, is averaged over the electrons' energies at 300 K, with the atoms at rest, and is summed over 179 inequivalent k-points in r²SCAN, which the program refined. With G₁ and G₂ the perfect crystals' ballistic conductances, the specific resistance is 1/G − (1/G₁ + 1/G₂)/2, a formula that takes the arriving electrons' directions to be randomised. 1 fΩ m² is 10⁻¹⁵ Ω m². In r²SCAN, PBEsol, LAK and PBEsol+SOC we left out the program's second self-consistent run, at 300 K and on refined k-points.", "structure_found_by": "The clean boundary is flat, ordered and at 0 K. 3,274 trials on interatomic potentials, ranked by the learned potential PET-MAD, proposed its forms. r²SCAN relaxed the best in a periodic bicrystal, whose boundaries are about 13 Å apart, and this is the lowest that ended soundly, or the simplest that ties with it. It was then set between two perfect crystals at r²SCAN's lattice, which were held at the offset of that bicrystal's grains, and r²SCAN relaxed the 19 Å between them again, in a slab with about 7 Å or more of each.", "tests": "On 15 ordered grain boundaries in 11 conductors, 25 Å of each crystal in the slab changed the resistance by at most 0.5%. Relaxing a region about 10 Å thicker around each of those boundaries changed its resistance by at most 2%. As a second code, SIESTA with TBtrans repeated 200 of our smaller ordered boundaries in PBEsol, on the same structures and by the same formula. Of those, 95 had a guest, and 183 were drawn at random. It gave no result on 2 more. Our DFT code's whole resistance differed from SIESTA's by a median 1.3%, and by at most 20%.", "lab_check": "This method missed its lab check. As a share of what measured polycrystals show for each boundary crossed, which is itself uncertain by up to twofold, the median resistance of clean coincidence boundaries was about 90% in Al, 20% in Cu and 20% in Ni. Against less certain measurements it was about 50% in Au and 80% in Mo. Aluminium's coherent twin resisted 9 times as much as in its one measurement, in each of two programs. Earlier studies by this method missed too, as real boundaries in bulk metals resisted more than the calculated ones.", "doubts": ["Some of these results are doubtful; see the notes after them."], "results": {"r²SCAN": {"specific_resistance_fOhm_m2": 0.816, "conductance_per_fOhm_m2": 0.7148, "perfect_crystal's_ballistic_conductance_per_fOhm_m2": 1.71, "percent_of_channels_reflected": 58.3, "program's_estimate_of_the_k_sum's_error_in_the_conductance_percent": 0.7}, "PBEsol": {"specific_resistance_fOhm_m2": 0.756, "conductance_per_fOhm_m2": 0.7549, "perfect_crystal's_ballistic_conductance_per_fOhm_m2": 1.76, "percent_of_channels_reflected": 57.1, "program's_estimate_of_the_k_sum's_error_in_the_conductance_percent": 0.8}, "LAK": {"specific_resistance_fOhm_m2": 0.905, "conductance_per_fOhm_m2": 0.6586, "perfect_crystal's_ballistic_conductance_per_fOhm_m2": 1.63, "percent_of_channels_reflected": 59.6, "program's_estimate_of_the_k_sum's_error_in_the_conductance_percent": 0.7}, "PBEsol+SOC": {"specific_resistance_fOhm_m2": 0.768, "conductance_per_fOhm_m2": 0.7463, "perfect_crystal's_ballistic_conductance_per_fOhm_m2": 1.75, "percent_of_channels_reflected": 57.3, "program's_estimate_of_the_k_sum's_error_in_the_conductance_percent": 0.8}}, "range_across_methods_as_percent_of_their_mean": 18.4, "resistivity_that_one_such_boundary_across_a_line_every_10_nm_would_add_uOhm_cm": {"r²SCAN": 8.16, "PBEsol": 7.56, "LAK": 9.05, "PBEsol+SOC": 7.68}, "copper_calculated_likewise": {"boundary": "Σ5 (210)[001] symmetric tilt boundary", "specific_resistance_fOhm_m2": {"r²SCAN": 0.142, "PBEsol": 0.14, "LAK": 0.146}, "this_boundary's_over_that": {"r²SCAN": 5.7, "PBEsol": 5.4, "LAK": 6.2}}, "the_boundary": {"about": "In r²SCAN, for the clean boundary in the periodic bicrystal. A bond joins atoms within 3.99 Å. An atom is disturbed if its neighbours lie, as a root mean square, over a tenth of the shortest bond from their places in either grain. The grains are distorted even in their middles, so the bicrystal's two boundaries interact. ", "lattice_constants_A": [3.305, 3.305, 3.305], "energy_J_m2": 1.347, "excess_volume_A3_per_A2": 0.12, "repeat's_area_A2": 95.2, "the_boundary's_plane_is": "no mirror or glide plane", "disturbed_atoms_per_nm2": 32.6, "net_bonds_missing_per_nm2": 2.1, "shortest_distances_A": {"bicrystal": {"Ta–Ta": 2.62}, "bulk": {"Ta–Ta": 2.86}}}, "its_electrons": {"method": "r²SCAN", "percent_reflected_at_0.15_eV_below_the_Fermi_level_at_it_and_0.15_eV_above": [60, 58, 58], "least_and_most_Bader_charge_e": {"between_the_crystals": {"Ta": [-0.33, 0.29]}, "in_the_lower_crystal": {"Ta": -0.01}}}, "structure": {"repeat_in_the_plane_A": [[9.3474, 0.0, 0.0], [-2.3369, 10.1861, 0.0]], "lower_crystal": {"fills_the_heights_below_A": 3.266, "vectors_A": [[-4.6737, 0.0, 0.0], [-2.3369, -10.1861, 0.0], [-2.3369, -1.6083, 0.3791]], "atoms_A": [["Ta", 7.02, 9.379, 6.488]]}, "atoms_between_A": [["Ta", 2.348, 1.879, 3.465], ["Ta", 7.026, 1.869, 3.454], ["Ta", 0.021, 0.27, 3.837], ["Ta", 4.682, 0.271, 3.833], ["Ta", 4.684, 8.85, 4.217], ["Ta", 0.02, 8.846, 4.219], ["Ta", 2.348, 7.225, 4.609], ["Ta", 7.029, 7.231, 4.602], ["Ta", 0.023, 5.624, 4.987], ["Ta", 4.685, 5.624, 4.984], ["Ta", 7.032, 4.023, 5.327], ["Ta", 2.352, 4.033, 5.364], ["Ta", 4.686, 2.423, 5.727], ["Ta", 0.021, 2.416, 5.74], ["Ta", 2.358, 0.813, 6.124], ["Ta", 7.025, 0.806, 6.097], ["Ta", 7.037, 9.386, 6.486], ["Ta", 2.347, 9.371, 6.471], ["Ta", 4.69, 7.766, 6.863], ["Ta", 0.021, 7.766, 6.876], ["Ta", 7.035, 6.149, 7.259], ["Ta", 2.353, 6.124, 7.305], ["Ta", 4.694, 4.551, 7.606], ["Ta", 0.016, 4.545, 7.613], ["Ta", 7.044, 2.963, 7.949], ["Ta", 2.339, 2.961, 8.017], ["Ta", 4.674, 1.324, 8.376], ["Ta", 0.033, 1.299, 8.403], ["Ta", 4.673, 9.903, 8.732], ["Ta", 0.036, 9.946, 8.77], ["Ta", 7.047, 8.395, 9.103], ["Ta", 2.341, 8.385, 9.114], ["Ta", 4.694, 6.775, 9.429], ["Ta", 0.017, 6.73, 9.457], ["Ta", 7.044, 5.094, 9.962], ["Ta", 4.786, 3.382, 10.153], ["Ta", -0.041, 3.352, 10.214], ["Ta", 2.372, 4.881, 10.267], ["Ta", 6.98, 1.699, 10.512], ["Ta", 2.429, 1.819, 10.684], ["Ta", 4.689, 0.353, 11.343], ["Ta", 0.008, 9.009, 11.471], ["Ta", 4.698, 9.003, 11.505], ["Ta", 2.341, 7.43, 11.579], ["Ta", 7.044, 7.499, 11.595], ["Ta", 0.001, 0.598, 11.682], ["Ta", 4.775, 5.65, 11.843], ["Ta", -0.05, 5.583, 11.922], ["Ta", 7.507, 3.141, 12.636], ["Ta", 1.181, 3.154, 12.713], ["Ta", 4.209, 3.113, 12.786], ["Ta", 2.412, 5.568, 13.5], ["Ta", 6.945, 5.675, 13.583], ["Ta", 2.354, 0.58, 13.765], ["Ta", 0.04, 7.461, 13.823], ["Ta", 4.639, 7.477, 13.838], ["Ta", 2.334, 9.021, 13.896], ["Ta", 7.023, 9.006, 13.954], ["Ta", 7.003, 0.393, 14.029], ["Ta", -0.074, 1.826, 14.739], ["Ta", 4.715, 1.706, 14.933], ["Ta", -0.013, 4.895, 15.16], ["Ta", 2.39, 3.354, 15.214], ["Ta", 6.921, 3.39, 15.268], ["Ta", 4.661, 5.088, 15.454], ["Ta", 2.322, 6.734, 15.957], ["Ta", 7.02, 6.786, 15.997], ["Ta", -0.006, 8.411, 16.293], ["Ta", 4.674, 8.394, 16.326], ["Ta", 7.0, 9.957, 16.645], ["Ta", 2.348, 9.903, 16.691], ["Ta", 2.327, 1.312, 17.031], ["Ta", 7.023, 1.323, 17.039], ["Ta", 0.013, 2.966, 17.405], ["Ta", 4.658, 2.973, 17.479], ["Ta", 2.334, 4.554, 17.808], ["Ta", 7.008, 4.557, 17.817], ["Ta", -0.001, 6.13, 18.116], ["Ta", 4.665, 6.158, 18.158], ["Ta", 2.321, 7.767, 18.548], ["Ta", 7.018, 7.78, 18.552], ["Ta", -0.006, 9.385, 18.935], ["Ta", 4.672, 9.381, 18.951], ["Ta", -0.001, 0.82, 19.296], ["Ta", 4.669, 0.811, 19.326], ["Ta", 2.329, 2.425, 19.686], ["Ta", 7.011, 2.426, 19.693], ["Ta", 4.668, 4.034, 20.094], ["Ta", -0.003, 4.038, 20.059], ["Ta", 7.013, 5.631, 20.435], ["Ta", 2.325, 5.632, 20.435], ["Ta", -0.006, 7.235, 20.808], ["Ta", 4.667, 7.233, 20.821], ["Ta", 2.329, 8.854, 21.208], ["Ta", 7.005, 8.854, 21.199], ["Ta", 7.009, 0.278, 21.591], ["Ta", 2.327, 0.275, 21.584], ["Ta", -0.005, 1.885, 21.956], ["Ta", 4.665, 1.876, 21.967]], "upper_crystal": {"fills_the_heights_above_A": 22.155, "vectors_A": [[4.6737, 0.0, 0.0], [2.3369, 10.1861, 0.0], [2.3369, 1.6083, 0.3791]], "atoms_A": [["Ta", -0.01, 0.807, 19.312]]}}, "notes_on_the_results": {"doubts": ["The bicrystal in which it was searched was distorted even in its grains' middles, so thicker grains may have another form."]}, "run_times": ["r²SCAN relaxation between two leads, in our DFT code (171 atoms): 42 s on one H100.", "r²SCAN transmission in our DFT code (259 atoms): 563 s on one H100.", "PBEsol transmission in our DFT code (259 atoms): 502 s on one H100.", "LAK transmission in our DFT code (259 atoms): 728 s on one H100.", "PBEsol+SOC transmission in our DFT code (259 atoms): 3,818 s on one H100."]}